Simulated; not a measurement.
{"formula": "LaRhGa6", "space_group": "P4/mmm", "property": "relaxed structure and formation energy", "method": {"name": "r²SCAN", "program": "dft", "known_error": "On alloys and other crystals with few anions or none in our tests, it missed measured formation enthalpies by 0.05 eV per atom and volumes by 1.5% on average. Its competing phases and elements may have used one too. Put on one zero, their energies agreed within 0.13 meV per atom in nine of ten, but about one magnetic run in fifty ended in another state."}, "notes": ["A learned potential took the relaxation's first steps, and DFT finished it. No distortion of lower symmetry was looked for, except any that an order of spins or orbitals brings, so the crystal may be unstable against one.", "The hull is built from a list of measured and predicted phases of these elements, in the same method. Most of those were relaxed by a learned potential and then loosely by DFT, which in a few left the potential's cell as it was.", "In our tests the cohesive energies of 22 transition metals missed by 0.4 eV per atom on average, and a compound carries its elements' errors in proportion.", "The states at the Fermi level are averaged over about 0.1 eV.", "A label such as Ga1 counts that element's sites, in the structure's order.", "The formation energy is relative to double hcp La, fcc Rh and α-Ga.", "Our list of phases has no other structure of this formula, so none was compared."], "values": {"formation_energy_eV_per_atom": -0.604, "energy_above_hull_meV_per_atom": 0, "cohesive_energy_eV_per_atom": 3.9, "band_gap_eV": 0.0, "states_at_fermi_level_per_eV_per_atom": 0.31, "unenhanced_sommerfeld_coefficient_mJ_per_K2_per_mol_of_atoms": 0.74, "density_g_per_cm3": 7.32, "volume_Å3_per_atom": 18.71, "magnetic_order": "none", "dimensions_of_bonding": 3, "is_polar": false, "nearest_neighbours_Å": {"Ga–Ga": 2.43, "Rh–Ga": 2.54, "La–Ga": 3.28}, "neighbours": {"La": "16 Ga (8 at 3.28 and 8 at 3.44 Å)", "Rh": "8 Ga at 2.54 Å [cube]", "Ga1": "5 Ga (1 at 2.43 and 4 at 2.61 Å) and 4 La at 3.28 Å", "Ga2": "2 Rh at 2.54 Å, 7 Ga (2 at 2.61, 1 at 2.68 and 4 at 3.05 Å) and 2 La at 3.44 Å"}, "lowest_mixture_of_other_formulas": [{"formula": "La2RhGa10", "space_group": "I4/mmm", "share_of_atoms": 0.812, "formation_energy_eV_per_atom": -0.608, "structure_is_by_analogy": true}, {"formula": "RhGa2", "space_group": "Pnma", "share_of_atoms": 0.188, "formation_energy_eV_per_atom": -0.578, "structure_is_from": "OQMD"}], "energy_above_that_mixture_meV_per_atom": -1}, "structure": {"cell": {"a": 4.312, "c": 8.053}, "sites": [["La", "1a", 0, 0, 0], ["Rh", "1b", 0, 0, 0.5], ["Ga", "2h", 0.5, 0.5, 0.1508], ["Ga", "4i", 0, 0.5, 0.3333]], "relaxed_in": "r²SCAN", "before_relaxation": {"source": "a calculated one from the Open Quantum Materials Database", "space_group": "P4/mmm", "cell": {"a": 4.322, "c": 8.168}, "sites": [["La", "1a", 0, 0, 0], ["Rh", "1b", 0, 0, 0.5], ["Ga", "2h", 0.5, 0.5, 0.1486], ["Ga", "4i", 0, 0.5, 0.3316]]}}, "notes_on_the_results": {"notes": ["The relaxed crystal is itself among the listed phases, one from OQMD.", "No moments survive from a start with parallel spins."]}, "run_times": {"relaxation_and_ground_state": ["The learned potential PET-MAD, first guess at the structure, which DFT may not use (8 atoms): 19 s on 4 vCPUs (AMD EPYC).", "r²SCAN single point, 4 runs (8 atoms): from 8 s (192 k-points, light settings) to 18 s (576 k-points) on 4 vCPUs (AMD EPYC), summing to 52 s.", "r²SCAN relaxation (8 atoms, 294 k-points, 5 steps): 18 s on 4 vCPUs (AMD EPYC).", "r²SCAN single point with band energies (8 atoms, 294 k-points, bands at 158 k-points): 16 s on 4 vCPUs (AMD EPYC).", "Together these used 7.0 vCPU-minutes."]}}